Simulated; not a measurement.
{"formula": "TiPt5Zn4", "space_group": "P4/mmm", "property": "magnetic ground state among collinear orders", "method": {"name": "r²SCAN", "program": "dft", "known_error": "On metals with no moment on V to Ni or in an f shell in our tests, it told rightly whether a magnet has a net moment or is an antiferromagnet in 4 of 7, gave moments to 7 of 18 that have no magnetic order, and made weak magnets' moments several times too large. Its competing phases and elements may have used any of our builds. Put on one zero, their energies agreed within 0.13 meV per atom in nine of ten, but about one magnetic run in fifty ended in another state."}, "notes": ["The moments are spins alone, and a site's is that within a sphere whose radius is about 0.4 of its atom's shortest bond.", "The values with spin–orbit coupling rest on a further run, with no atom moved and the spins started along c. All the others leave it out.", "r²SCAN can give a metal moments that are too large, or that the real one lacks, and can choose the wrong order."], "caution": "Some of these results are doubtful; see the notes after them.", "structure": {"cell": {"a": 2.859, "c": 17.624}, "sites": [["Ti", "1a", 0, 0, 0], ["Pt", "1d", 0.5, 0.5, 0.5], ["Pt", "2h", 0.5, 0.5, 0.1047], ["Pt", "2h", 0.5, 0.5, 0.303], ["Zn", "2g", 0, 0, 0.2062], ["Zn", "2g", 0, 0, 0.4018]], "relaxed_in": "r²SCAN", "starting_structure": "a calculated one from the Alexandria database"}, "values": {"magnetic_order": "antiferromagnetic", "kind_of_order_is_decided_in_this_method": false, "net_moment_μB_per_formula_unit": 0.0, "site_moments_μB": {"Ti": [0.64, -0.64]}, "with_spin_orbit": {"sizes_of_spin_moments_μB": {"Ti": 0.6}}, "without_it_on_the_same_k_points": {"sizes_of_spin_moments_μB": {"Ti": 0.64}}, "list_of_orders": [{"order": "the ground state's order (spins opposed in none of the Ti–Ti pairs at 2.86 Å and all at 17.67 Å)", "energy_meV_per_magnetic_atom": -0.5}, {"order": "parallel spins", "energy_meV_per_magnetic_atom": 0}, {"order": "spins opposed in none of the Ti–Ti pairs at 2.86 Å and half at 17.67 Å", "energy_meV_per_magnetic_atom": 0.3}, {"order": "spins opposed in 1/4 of the Ti–Ti pairs at 2.86 Å and none at 17.67 Å", "energy_meV_per_magnetic_atom": 17.8}]}, "ground_state": {"method": "r²SCAN", "program": "dft", "energy_above_hull_meV_per_atom": 24}, "notes_on_the_results": {"notes": ["By their coarse meshes of k-points, the list's energies can be several meV off.", "The magnetic order is undecided, since the lowest states are too close to rank with confidence. One of them has a net moment of 0.8 μB per formula unit, and the values are for another. Spins are parallel out to 17.39 Å, and opposed in all of the Ti–Ti pairs at 17.62 Å and in all at 17.85 Å. The spins form alternating (001) layers, 17.6 Å apart.", "This is the lowest state found from 11 collinear starts. The list's distances and energies, per Ti, are from rougher runs with fewer k-points, on the structure relaxed from parallel spins. With the two compared states relaxed and with the full k-points, this state lies 1.6 meV per Ti below parallel spins. The list leaves out further states, from +17.9 up."]}}